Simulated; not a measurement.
{"material": "amorphous SiO₂/largely crystalline HfO₂ with an oxide layer of 50% Pa and 50% Ti, at 3.6×10¹⁴ cations/cm²", "family": "thinner and thicker dipole layers between amorphous silica and largely crystalline hafnia", "design": {"dopant": "Pa", "codopant": "Ti", "share": 50, "cations": 4}, "added_cations_1e14_per_cm2": {"Pa": 1.81, "Ti": 1.81}, "method": "Learned potentials made this structure. NEP89 quenched the two films, and PET-MAD relaxed them, and then, with every mass set to 25 u, melted the middle of the stack at 5000 K, held it at 3200 K for 4.5 ps, cooled it to 1400 K in 9 ps and then to 100 K, and relaxed it. r²SCAN at 500 eV (PAW, Γ point, dipole correction) then relaxed it for up to 12 steps, towards 0.12 eV/Å. Atoms tagged 0 stayed where the potentials put them, and those tagged 2 moved as one body. The undoped stacks' and crystalline oxides' values were calculated beforehand in the DFT code, with the same PAW files. A threshold shift is the vacuum step of a blank, which is the same stack with a layer of HfO₂, less this stack's. The blank's layer has as many cations as this one. What HSE06 adds to the blank is taken from a blank with eight. No cell was tested for whether bonds still join the silica to the hafnia.", "check_against_measurements": "At this dose the method failed its check. With La, Al and Y, mean shifts from the blank were 0.165 V off, where predicting no shift gives 0.166, though the three came out in the measured order. From the stack with no layer, which wasn't the check's zero, they were 0.05 V off. The measured values were interpolated or scaled from other doses, and the other elements and quantities are unchecked at this one. No measured shift was compared for Pa. Measured with Ti alone, in other stacks: about +0.25 V for 1 nm of its oxide (Maeng et al., Applied Physics Letters 96, 082905, 2010).", "limits": "There is no silicon channel, gate metal or fixed charge, and the layer was put at the interface by hand. The potentials have no explicit long-range electrostatics. PET-MAD's energies favour large dipoles more than r²SCAN's do, so it probably exaggerates differences between layers. The slab's free faces can set its gap. The melt's height is fixed by an assumed volume for each oxide, which the added thickness mostly repeats.", "note": "This is one small glass. Its step scatters from glass to glass by 0.6 to 1.2 V, depending on the layer, so only the mean of many is a prediction. A state's shares are as the DFT code divides it among the atoms, and another division would give other shares.", "zero_of_the_shifts": "The blank only adds HfO₂ to HfO₂, which should shift nothing, yet its vacuum step lies 0.21 ± 0.05 V from that of the stack with no layer, for an unknown cause. So the zero of these shifts is unsure by about that much, and those from the blank were mostly more negative than the measured ones. This layer's mean shift is negative from the blank and positive from the stack with no layer, so the calculation doesn't show which way it moves a threshold.", "threshold_shift_of_all_cells_V": {"mean": -0.113, "standard_error": 0.058, "cells": 128, "mean_from_the_stack_with_no_layer": 0.1}, "r2SCAN": {"vacuum_step_hafnia_less_silica_eV": -1.804, "slab_gap_eV": 3.072, "highest_filled_state_shares": {"O": 0.94, "Si": 0.0, "Hf": 0.05, "Ti": 0.0, "Pa": 0.0}, "lowest_empty_state_shares": {"O": 0.1, "Si": 0.0, "Hf": 0.01, "Ti": 0.0, "Pa": 0.89}, "threshold_shift_V": 0.294, "largest_force_left_eV_per_angstrom": 0.092, "dopants": {"Pa": {"effective_coordination_number": 5.26, "oxygen_bond_angstrom": 2.174, "share_of_its_oxygens_on_Si": 0.27, "share_of_its_oxygens_on_Hf": 0.64}, "Ti": {"effective_coordination_number": 4.14, "oxygen_bond_angstrom": 1.843, "share_of_its_oxygens_on_Si": 0.56, "share_of_its_oxygens_on_Hf": 0.33}}, "Si_O_Si_bridges": 43, "oxygens_on_one_Si": 10, "O_O_bonds": 0}, "structure_from_the_learned_potentials": {"cell_angstrom": [10.5, 10.5, 28.0], "elements": "O O O O O O Si O Si Si Si O O O O O Si Si Si O O O O O O Si Si Si O O O Si O O O O Si O O O O Si O O O O Si Si O O Si Si O O Si O O O O O Si Si Si Si O O O Si O O O Si O O Hf O O Hf O Hf O O O Hf O Hf O O O O Hf O Hf Hf Hf Hf O O O O O O Hf O O O Hf O Hf O O O O Hf O O Hf Hf O O O Hf O O Hf O Hf O O O Hf Hf O O O Hf Hf O O O O Hf O O O O O O O O O Ti Pa Pa O Ti O", "tags": "1011100110110100010100100110001000010111100100001000111100111110010101012111221222212211122121112112112221111211222212122112211221112212211122211111111111111", "positions_angstrom": [[7.873, 2.706, 9.715], [5.072, 6.774, 6.524], [5.986, 5.549, 9.538], [7.917, 4.363, 11.68], [1.0, 8.219, 11.955], [7.881, 7.636, 6.187], [1.552, 8.604, 6.529], [5.989, 7.861, 10.915], [4.396, 5.236, 9.785], [4.148, 9.952, 6.362], [8.059, 0.15, 11.709], [4.087, 6.205, 11.092], [2.979, 3.093, 6.431], [3.595, 2.527, 12.607], [3.766, 5.393, 8.254], [9.77, 1.144, 8.618], [4.413, 2.364, 6.663], [4.143, 8.921, 14.305], [8.202, 1.289, 9.022], [4.0, 3.753, 10.28], [1.189, 4.68, 8.013], [5.832, 3.13, 6.355], [1.047, 0.342, 12.331], [2.469, 7.542, 7.394], [9.342, 5.638, 5.466], [0.93, 6.628, 11.696], [4.331, 2.437, 11.181], [9.357, 4.074, 5.912], [6.7, 7.83, 8.378], [0.802, 9.751, 7.393], [1.132, 6.43, 10.061], [0.252, 5.694, 8.874], [4.373, 0.968, 5.814], [9.897, 6.681, 7.874], [2.63, 5.498, 5.931], [8.186, 6.707, 10.318], [3.447, 0.871, 8.816], [8.372, 1.744, 12.063], [0.664, 9.82, 9.93], [5.929, 2.502, 11.495], [9.962, 5.994, 12.068], [7.42, 2.819, 6.635], [1.883, 1.278, 8.632], [1.834, 2.106, 14.509], [0.444, 3.66, 5.824], [4.423, 2.023, 8.251], [1.805, 4.212, 6.556], [0.62, 0.262, 8.632], [7.035, 10.139, 12.847], [3.784, 10.035, 7.954], [9.432, 7.019, 6.333], [6.34, 7.835, 6.801], [3.065, 10.094, 14.184], [9.745, 4.762, 9.75], [6.716, 7.0, 9.756], [1.91, 5.947, 12.784], [8.34, 2.939, 5.226], [7.462, 1.465, 7.568], [4.225, 8.298, 12.816], [3.843, 1.057, 10.412], [3.336, 2.715, 14.197], [8.918, 5.426, 10.972], [5.065, 7.147, 12.052], [3.541, 6.37, 6.979], [8.438, 3.956, 7.31], [7.677, 0.163, 10.088], [2.795, 9.296, 5.656], [7.478, 2.869, 11.263], [5.598, 9.187, 6.237], [9.32, 9.668, 11.82], [0.24, 7.899, 5.79], [0.399, 9.63, 11.501], [7.621, 3.067, 20.755], [8.643, 6.458, 16.873], [4.824, 4.533, 17.32], [8.115, 4.599, 14.516], [7.62, 10.068, 20.756], [3.782, 1.313, 21.253], [0.628, 9.13, 17.861], [1.117, 6.562, 22.348], [7.664, 1.315, 22.713], [10.149, 6.564, 20.954], [10.148, 3.064, 20.956], [9.026, 3.039, 15.076], [2.411, 4.813, 22.724], [1.117, 3.062, 22.348], [5.812, 10.388, 17.566], [0.212, 4.303, 15.577], [8.073, 1.244, 14.872], [7.664, 4.815, 22.711], [6.371, 3.062, 22.342], [3.331, 8.202, 18.846], [9.034, 4.813, 21.24], [7.555, 3.183, 18.649], [6.943, 6.187, 14.95], [7.521, 9.967, 18.63], [10.471, 1.313, 22.768], [8.814, 4.86, 19.095], [0.841, 6.599, 17.186], [5.225, 1.312, 22.774], [8.744, 3.313, 16.998], [0.189, 10.201, 15.129], [1.117, 10.062, 22.348], [10.47, 4.814, 22.77], [2.371, 6.566, 20.767], [3.328, 3.077, 17.138], [7.358, 6.748, 18.532], [6.315, 4.982, 18.626], [2.17, 2.932, 18.743], [10.147, 10.062, 20.957], [8.326, 9.832, 16.81], [3.588, 1.321, 19.105], [4.895, 10.063, 20.961], [6.371, 6.562, 22.342], [2.412, 1.316, 22.725], [5.224, 8.312, 22.773], [2.07, 10.207, 18.618], [9.034, 1.313, 21.241], [4.446, 1.916, 15.071], [2.369, 3.067, 20.765], [7.622, 6.566, 20.755], [4.809, 8.58, 17.265], [3.673, 7.824, 15.405], [2.412, 8.315, 22.722], [3.784, 8.312, 21.251], [8.703, 8.296, 19.086], [2.3, 6.34, 18.599], [5.224, 4.812, 22.773], [7.663, 8.314, 22.71], [8.308, 1.324, 19.085], [4.484, 1.349, 16.97], [10.032, 5.021, 17.352], [10.47, 8.311, 22.77], [4.895, 3.062, 20.961], [3.36, 5.942, 16.973], [6.371, 10.061, 22.343], [9.035, 8.312, 21.24], [3.571, 4.784, 19.182], [3.223, 4.298, 14.588], [6.115, 8.323, 18.902], [4.896, 6.562, 20.959], [3.782, 4.812, 21.252], [2.369, 10.069, 20.766], [6.182, 7.155, 16.723], [5.746, 4.833, 15.66], [5.519, 9.49, 15.069], [1.013, 1.39, 18.502], [5.891, 2.657, 17.677], [5.953, 6.46, 13.236], [0.673, 7.456, 14.769], [8.15, 8.326, 14.737], [1.478, 0.376, 14.087], [9.918, 8.517, 16.25], [2.039, 5.985, 14.933], [3.301, 10.166, 17.028], [7.344, 10.015, 14.663], [1.019, 4.601, 18.678]]}, "structure_after_r2SCAN": {"cell_angstrom": [10.5, 10.5, 28.0], "elements": "O O O O O O Si O Si Si Si O O O O O Si Si Si O O O O O O Si Si Si O O O Si O O O O Si O O O O Si O O O O Si Si O O Si Si O O Si O O O O O Si Si Si Si O O O Si O O O Si O O Hf O O Hf O Hf O O O Hf O Hf O O O O Hf O Hf Hf Hf Hf O O O O O O Hf O O O Hf O Hf O O O O Hf O O Hf Hf O O O Hf O O Hf O Hf O O O Hf Hf O O O Hf Hf O O O O Hf O O O O O O O O O Ti Pa Pa O Ti O", "tags": "1011100110110100010100100110001000010111100100001000111100111110010101012111221222212211122121112112112221111211222212122112211221112212211122211111111111111", "positions_angstrom": [[7.856, 2.682, 9.744], [5.072, 6.774, 6.524], [5.962, 5.508, 9.56], [7.904, 4.317, 11.659], [0.88, 8.236, 11.952], [7.881, 7.636, 6.187], [1.552, 8.604, 6.529], [5.92, 7.84, 10.862], [4.363, 5.207, 9.755], [4.148, 9.952, 6.362], [7.884, 0.063, 11.662], [3.931, 6.244, 10.937], [2.979, 3.093, 6.431], [3.426, 2.549, 12.569], [3.766, 5.393, 8.254], [9.77, 1.144, 8.618], [4.413, 2.364, 6.663], [3.796, 8.819, 14.079], [8.202, 1.289, 9.022], [3.948, 3.74, 10.268], [1.189, 4.68, 8.013], [5.832, 3.13, 6.355], [0.707, 0.362, 12.325], [2.469, 7.542, 7.394], [9.342, 5.638, 5.466], [0.861, 6.651, 11.657], [4.247, 2.437, 11.186], [9.357, 4.074, 5.912], [6.7, 7.83, 8.378], [0.802, 9.751, 7.393], [1.097, 6.471, 10.039], [0.252, 5.694, 8.874], [4.373, 0.968, 5.814], [9.897, 6.681, 7.874], [2.63, 5.498, 5.931], [8.15, 6.671, 10.306], [3.447, 0.871, 8.816], [8.218, 1.659, 12.11], [0.604, 9.81, 9.922], [5.843, 2.52, 11.52], [9.921, 5.969, 12.036], [7.42, 2.819, 6.635], [1.883, 1.278, 8.632], [1.55, 1.967, 14.403], [0.444, 3.66, 5.824], [4.423, 2.023, 8.251], [1.805, 4.212, 6.556], [0.62, 0.262, 8.632], [6.794, 10.0, 12.698], [3.784, 10.035, 7.954], [9.432, 7.019, 6.333], [6.34, 7.835, 6.801], [2.694, 9.973, 14.05], [9.746, 4.743, 9.73], [6.682, 6.969, 9.741], [1.866, 5.963, 12.724], [8.34, 2.939, 5.226], [7.462, 1.465, 7.568], [4.002, 8.352, 12.559], [3.819, 1.044, 10.416], [3.04, 2.61, 14.141], [8.887, 5.384, 10.94], [4.879, 7.167, 11.909], [3.541, 6.37, 6.979], [8.438, 3.956, 7.31], [7.596, 0.16, 10.034], [2.795, 9.296, 5.656], [7.4, 2.836, 11.274], [5.598, 9.187, 6.237], [9.127, 9.548, 11.734], [0.24, 7.899, 5.79], [0.213, 9.604, 11.458], [6.961, 2.788, 20.542], [8.159, 6.201, 16.62], [4.248, 4.262, 17.074], [7.636, 4.388, 14.321], [6.96, 9.789, 20.542], [3.122, 1.034, 21.039], [0.126, 8.679, 17.759], [0.457, 6.283, 22.134], [7.005, 1.036, 22.499], [9.489, 6.285, 20.74], [9.488, 2.785, 20.742], [8.525, 2.814, 14.849], [1.752, 4.534, 22.51], [0.457, 2.783, 22.135], [5.223, 10.078, 17.448], [-0.318, 3.931, 15.406], [7.588, 1.01, 14.779], [7.004, 4.536, 22.497], [5.712, 2.783, 22.129], [2.74, 7.967, 18.767], [8.374, 4.534, 21.027], [6.973, 2.92, 18.428], [6.564, 6.018, 14.834], [6.947, 9.685, 18.408], [9.811, 1.034, 22.555], [8.208, 4.618, 18.867], [0.407, 6.233, 16.867], [4.565, 1.033, 22.56], [8.147, 3.075, 16.78], [-0.208, 10.025, 15.11], [0.458, 9.783, 22.135], [9.81, 4.535, 22.556], [1.711, 6.287, 20.553], [2.735, 2.794, 16.962], [6.801, 6.465, 18.317], [5.71, 4.733, 18.389], [1.536, 2.647, 18.521], [9.487, 9.784, 20.744], [7.807, 9.56, 16.593], [2.966, 1.044, 18.902], [4.235, 9.784, 20.747], [5.711, 6.283, 22.128], [1.752, 1.037, 22.511], [4.564, 8.033, 22.56], [1.487, 9.908, 18.422], [8.375, 1.034, 21.027], [4.12, 1.78, 15.014], [1.71, 2.788, 20.552], [6.962, 6.288, 20.542], [4.221, 8.219, 17.153], [3.287, 7.625, 15.064], [1.752, 8.036, 22.509], [3.124, 8.034, 21.037], [8.115, 8.015, 18.867], [1.736, 6.092, 18.427], [4.564, 4.534, 22.56], [7.004, 8.035, 22.496], [7.706, 1.046, 18.872], [3.929, 1.048, 16.855], [9.478, 4.715, 17.121], [9.81, 8.033, 22.557], [4.236, 2.784, 20.747], [3.055, 6.004, 16.917], [5.712, 9.783, 22.129], [8.375, 8.034, 21.026], [2.938, 4.509, 18.95], [2.866, 4.168, 14.654], [5.51, 7.987, 18.759], [4.236, 6.283, 20.745], [3.122, 4.533, 21.038], [1.71, 9.79, 20.553], [5.764, 7.047, 16.516], [5.337, 4.684, 15.552], [5.128, 9.371, 14.871], [0.425, 1.079, 18.214], [5.287, 2.387, 17.55], [5.627, 6.408, 13.126], [0.299, 7.322, 14.586], [7.806, 8.086, 14.56], [1.103, 0.252, 14.08], [9.442, 8.261, 16.058], [1.701, 5.916, 14.83], [2.744, 9.836, 16.846], [6.942, 9.821, 14.543], [0.415, 4.339, 18.491]]}, "run_times": ["melt and quench of 2 cells with the learned potential PET-MAD, 64 runs (157 atoms): 2,881 to 5,072 s each on 4 vCPUs (AMD EPYC, Intel Xeon).", "r²SCAN relaxation, 128 runs (157 atoms): 194 to 1,286 s each on 16 vCPUs (AMD EPYC, Intel Xeon).", "HSE06 single point, 4 runs (157 atoms): 409 to 692 s each on 16 vCPUs (AMD EPYC)."]}